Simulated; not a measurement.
{"formula": "GaMo4S8", "space_group": "F-43m", "property": "lattice thermal conductivity", "of": {"temperature_K": 300}, "method": {"name": "harmonic phonons by finite displacements in r²SCAN", "program": "Our DFT code for the forces and phonopy 4.13 for the interpolation, with our own scripts for the force constants and sums", "known_error": "In our tests of r²SCAN, 11 of 136 crystals with a measured structure had an imaginary mode, and in 7 crystals whose lowest mode was at 20i to 73i cm⁻¹, VASP's lay within 9 cm⁻¹ of it."}, "notes": ["Its magnetic state has less symmetry than its space group, as has any distortion that comes with it, which can split modes, and where it makes two kinds of one named point, the softer is listed.", "The remaining notes are on the crystal's structure and ground state.", "r²SCAN can choose the wrong magnetic order, or give one to a crystal that really has none."], "caution": "Some of these results are doubtful; see the notes after them.", "values": {"conductivity_W_per_m_K": null}, "structure": {"cell": {"a": 9.79}, "sites": [["Ga", "4a", 0, 0, 0], ["Mo", "16e", 0.3984, 0.3984, 0.3984], ["S", "16e", 0.135, 0.135, 0.135], ["S", "16e", 0.6331, 0.6331, 0.6331]], "relaxed_in": "r²SCAN", "starting_structure": "a measured one from the Crystallography Open Database"}, "ground_state": {"method": "r²SCAN", "program": "our DFT code", "energy_above_hull_meV_per_atom": 0, "magnetic_order": "ferromagnetic", "kind_of_order_is_decided_in_this_method": false}, "notes_on_the_results": {"notes": ["No conductivity was calculated, since the Boltzmann equation needs every phonon to be real.", "With so small a gap the electrons are smeared by 0.15 eV, as a metal's are, which can put some of them across it.", "There are imaginary modes at 5 of the 5 wavevectors that were calculated. The lowest calculated mode is 146i cm⁻¹ at X. It has 65% of its kinetic energy on Mo and 34% on S. S moves furthest. So the crystal would distort at 0 K, unless zero-point motion prevents it. Heat can make such a structure stable, which harmonic phonons can't show.", "The remaining notes are on the crystal's structure and ground state.", "The magnetic order is undecided, since the lowest states are too close to rank with confidence.", "A distortion to a lower symmetry strains the crystal by up to 0.8% and shifts atoms by up to 0.04 Å, which is averaged out in the structure that is given.", "In r²SCAN, a gap as narrow as this crystal's is often half the real one, or less."]}, "run_times": {"this_property": ["Our DFT code, r²SCAN single point, 106 runs (spin-polarised): from 21 s (13 atoms, 6×6×6 k-mesh) to 3.1 min (26 atoms, 108 k-points) on 16 vCPUs, summing to 2.2 h.", "phonopy, phonon spectrum and thermal properties from given force constants (13 atoms): 2 s on 4 vCPUs (AMD EPYC).", "phonopy, phonon density of states from given force constants (13 atoms): 2 s on 4 vCPUs (AMD EPYC).", "Together these used 35 vCPU-hours."]}}